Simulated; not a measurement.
{"formula": "Ba2Sn", "space_group": "Pnma", "property": "electric field gradients and quadrupole couplings", "method": {"name": "r²SCAN", "program": "dft", "known_error": "In our tests on 74 crystals, 83 quadrupole couplings of various elements lay typically 10% from the measured ones, and within 25% four times in five, though small ones can be far off."}, "notes": ["The gradients are for atoms at rest. Vzz is the tensor's principal value of largest size. A coupling is the size of eQVzz/h, for the isotope's tabulated quadrupole moment Q (Stone, IAEA, INDC(NDS)-0833, 2021). A site's number counts its element's sites in the structure's order.", "Spin–orbit coupling is left out, which can move the gradients at and beside Sn. In our tests it moved some heavy elements' by next to nothing, and Bi's in Bi₂Se₃ by over half.", "The remaining notes are on the crystal's structure and ground state.", "The ground state's two gaps alone don't show whether spin–orbit coupling has inverted the bands."], "caution": "The crystal's structure or ground state is in some doubt; see the notes after the results.", "structure": {"cell": {"a": 8.816, "b": 5.674, "c": 10.655}, "sites": [["Ba", "4c", 0.02, 0.25, 0.1781], ["Ba", "4c", 0.1532, 0.25, 0.5796], ["Sn", "4c", 0.249, 0.25, 0.8976]], "relaxed_in": "r²SCAN", "starting_structure": "a calculated one from the Materials Project"}, "values": {"sites": {"Ba1": {"Vzz_1e21_V_per_m2": 4.92, "asymmetry": 0.18, "Vzz_axis": "at 14° to its shortest bond (to Sn)", "isotope": "137Ba", "quadrupole_coupling_size_MHz": 28.1, "highest_NQR_line_MHz": 14.1}, "Ba2": {"Vzz_1e21_V_per_m2": 4.8, "asymmetry": 0.71, "Vzz_axis": "towards a neighbouring Sn", "isotope": "137Ba", "quadrupole_coupling_size_MHz": 27.4, "highest_NQR_line_MHz": 14.8}, "Sn": {"Vzz_1e21_V_per_m2": 1.58, "asymmetry": 0.47}}}, "ground_state": {"method": "r²SCAN", "program": "dft", "energy_above_hull_meV_per_atom": 0, "magnetic_order": "none"}, "notes_on_the_results": {"notes": ["The remaining notes are on the crystal's structure and ground state.", "In r²SCAN, a gap as narrow as this crystal's is often half the real one, or less."]}, "run_times": {"this_property": ["r²SCAN single point with electric field gradients (12 atoms, 90 k-points): 12 s on 4 vCPUs (AMD EPYC)."]}}